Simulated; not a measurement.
{"formula": "NaMnO4", "space_group": "P2_1/c", "property": "orbital make-up of the electronic states", "method": {"name": "r²SCAN, with Löwdin's projections of the states", "program": "our DFT code", "known_error": "In our tests on 61 crystals, our DFT code and VASP agreed within 0.05 eV on a centre and 1 point on a share nine times in ten, but another choice of orbitals often changes a share by 10 to 60% of itself, and typically moves a centre by 0.1 eV, or by 0.3 for an early metal's d and 0.7 for a metal's p."}, "notes": ["Our DFT code projects the states on free atoms' orbitals, made orthogonal by Löwdin's method, and our own script averages over energy, so counts and shares are approximate.", "A shell's centre is the mean energy of the middle 80% of its filled states, over all its element's atoms, and its marks are the means around their 10% and 90% points. Its count includes its share of the bonds, so a formally empty shell has one too.", "What a shell has below the lowest energy that is counted, as in the 2s bands of N, O and F, is left out, so its count can be short.", "Energies are from the valence-band top, and states are counted down to −12 eV. A shell may have gaps between its marks, so its centre is a mean and needn't be a level. Weight in a distant band can pull a mark far out, and the centre too.", "The shares of the highest filled and the lowest empty state are means over any states that are degenerate with them. Those within 0.3 eV can differ, since a flatter band nearby can outweigh that state.", "The rest of the states lies in shells that aren't named, such as most elements' outer s, or in no orbital, as between the atoms. Most metals' empty p shells aren't projected on, so their neighbours' counts and shares take in part of that weight.", "The remaining notes are on the crystal's structure and ground state.", "The gap in r²SCAN is typically 20 to 30% too narrow, by our tests."], "values": {"filled_shells": {"Mn 3d": {"electrons_per_atom": 4.7, "centre_eV": -4.17, "lower_mark_eV": -4.6, "upper_mark_eV": -3.8}, "O 2p": {"electrons_per_atom": 4.6, "centre_eV": -1.98, "lower_mark_eV": -4.3, "upper_mark_eV": -0.2}}, "shares_within_0.3_eV_of_the_valence_band_top_percent": {"O 2p": 99, "Mn 3d": 1, "the rest": 1}, "shares_within_0.3_eV_of_the_conduction_band_bottom_percent": {"Mn 3d": 49, "O 2p": 48, "the rest": 3}, "shares_of_the_highest_filled_state_percent": {"O 2p": 99, "the rest": 1}, "shares_of_the_lowest_empty_state_percent": {"Mn 3d": 51, "O 2p": 46, "the rest": 3}}, "structure": {"cell": {"a": 5.683, "b": 8.348, "c": 8.902, "beta": 127.5}, "sites": [["Na", "4e", 0.0961, 0.0357, 0.3437], ["Mn", "4e", 0.4035, 0.6874, 0.6588], ["O", "4e", 0.2107, 0.6517, 0.0914], ["O", "4e", 0.2411, 0.5613, 0.4909], ["O", "4e", 0.2764, 0.2246, 0.7843], ["O", "4e", 0.4373, 0.6159, 0.8379]], "relaxed_in": "r²SCAN", "starting_structure": "a calculated one from the Materials Cloud three-dimensional crystals database, as copied in the data set Massive Atomic Diversity"}, "ground_state": {"method": "r²SCAN", "program": "our DFT code", "energy_above_hull_meV_per_atom": 62, "magnetic_order": "none"}, "run_times": {"this_property": ["Our DFT code, r²SCAN single point with density of states (24 atoms, 60 k-points, 560-point k-mesh for the density of states): 44 s on 16 vCPUs (AMD EPYC)."]}}